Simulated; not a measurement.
{"material": "amorphous Si₃₅Al₂₆Mg₂₃B₁₆ oxynitride with 47% N", "nominal_atomic_percent": {"Al": 11.49, "B": 7.07, "Mg": 10.16, "N": 26.23, "O": 29.58, "Si": 15.47}, "how_its_cells_were_made": "The learned potential PET-MAD-S 1.6 cooled 6 melts of about 100 atoms (starting temperature 3800 to 4200 K) at 100 to 120 K/ps, with its pressure corrected to DFT's, to 45% of their starting temperature, and then to 300 K in a few ps. VASP, in r²SCAN+rVV10 without spin, then relaxed each glass's atoms and volume at 0 K. Springs kept the hot anions from pairing. So fast a quench leaves more disorder than a real glass has, and the composition may really crystallise or unmix.", "caution": "Some of these results are doubtful; see the notes after them.", "cell": "Number 4 of 6. One cell's values scatter about the glass's.", "atoms_in_the_cell": {"Al": 12, "B": 7, "Mg": 10, "N": 27, "O": 30, "Si": 16}, "structure": {"method": "A learned potential's quench, last relaxed in r²SCAN+rVV10 by our DFT code.", "cubic_cell_side_angstrom": 10.513, "positions_angstrom": {"Al": [[2.03, 3.82, 8.49], [4.82, 9.87, 4.94], [8.93, 6.67, 7.38], [1.9, 10.39, 4.2], [8.65, 6.61, 2.35], [7.54, 0.4, 1.92], [4.37, 2.53, 5.35], [6.66, 1.96, 4.11], [6.72, 3.53, 8.51], [4.2, 1.87, 8.69], [6.75, 9.22, 7.6], [10.16, 7.69, 10.51]], "B": [[9.14, 5.58, 4.74], [10.14, 5.13, 8.92], [1.2, 8.99, 9.46], [1.68, 2.86, 4.89], [0.6, 4.05, 0.46], [0.74, 1.7, 9.14], [2.5, 0.25, 9.71]], "Mg": [[3.52, 8.93, 7.14], [9.05, 3.62, 2.5], [1.1, 5.6, 2.81], [4.42, 4.14, 3.02], [3.23, 7.36, 3.5], [1.87, 1.86, 1.59], [5.48, 6.47, 1.33], [0.79, 7.57, 5.78], [7.47, 0.72, 9.29], [5.79, 7.57, 9.32]], "N": [[10.25, 9.43, 9.49], [8.31, 10.26, 7.52], [9.76, 4.95, 7.56], [4.63, 7.07, 7.64], [1.46, 1.45, 5.06], [0.74, 3.86, 5.4], [7.26, 7.43, 7.64], [9.61, 2.13, 6.55], [1.45, 2.12, 7.96], [9.75, 7.88, 1.76], [6.35, 6.24, 5.3], [8.47, 4.33, 5.18], [2.96, 3.53, 4.61], [4.99, 1.0, 4.05], [0.64, 4.38, 9.66], [0.6, 3.64, 1.73], [1.39, 1.02, 10.26], [3.88, 0.49, 9.9], [1.93, 6.3, 4.59], [6.35, 4.71, 7.22], [6.21, 9.62, 9.37], [4.34, 8.17, 0.36], [4.0, 2.41, 1.7], [1.43, 7.97, 10.33], [2.64, 4.93, 7.17], [9.4, 6.27, 9.56], [5.82, 3.49, 4.62]], "O": [[6.81, 6.47, 10.46], [0.52, 9.3, 3.86], [5.56, 0.06, 1.51], [4.91, 4.66, 0.96], [5.39, 9.65, 6.56], [4.34, 2.0, 7.0], [7.03, 7.05, 2.76], [2.21, 9.72, 8.82], [0.05, 0.04, 1.63], [9.62, 5.55, 3.44], [3.31, 3.24, 9.63], [7.6, 2.04, 2.61], [2.53, 6.57, 1.73], [7.23, 2.03, 7.81], [2.12, 7.57, 7.31], [9.35, 6.64, 5.51], [10.04, 8.05, 7.32], [8.42, 9.86, 3.0], [5.12, 8.42, 3.98], [8.45, 5.15, 1.37], [8.43, 0.43, 0.42], [3.05, 6.13, 9.54], [2.81, 0.27, 2.65], [7.45, 1.07, 5.31], [5.59, 2.64, 9.68], [0.43, 10.34, 6.92], [3.06, 9.49, 5.17], [4.75, 6.1, 3.17], [7.84, 4.05, 9.68], [9.89, 1.6, 9.39]], "Si": [[2.88, 7.23, 0.27], [0.66, 1.42, 6.59], [10.11, 0.36, 0.05], [9.92, 9.35, 2.62], [8.06, 5.48, 10.33], [4.49, 3.28, 0.32], [3.1, 6.4, 7.89], [4.34, 0.94, 2.46], [5.9, 7.0, 3.91], [6.75, 4.56, 5.55], [6.05, 6.42, 7.0], [8.17, 1.26, 6.71], [9.81, 9.55, 7.78], [9.77, 3.8, 6.28], [2.16, 4.91, 5.5], [4.96, 9.76, 10.46]]}}, "density": {"method": "The volume that VASP's r²SCAN+rVV10 gave after the learned potential's quench.", "known_error": "It was 4% from the measured density (root mean square) in 45 oxide glasses and dense films.", "g_per_cm3": 2.79}, "thermal_conductivity": {"method": "Calculated by the harmonic theory of Allen and Feldman, in r²SCAN+rVV10 without spin, by our plane-wave PAW DFT code. That relaxed the cell's atoms again at its volume, to 0.003 eV/Å, and found its force constants by perturbation theory, at 500 eV and Γ. They were interpolated to 4×4×4 wavevectors, with the long-ranged forces of the Born charges. A mode's diffusivity sums its couplings to the others by the heat flux, and we gave that sum's delta function a Gaussian's standard deviation of 1.6 meV, which is four spacings of the lower half of the modes. The modes have Bose–Einstein statistics, and the structure is frozen at every temperature. Anharmonicity, the long free paths of sound waves, any electrons' heat and a film's interfaces are left out.", "known_error": "It usually reads low, and it failed its check on films. For about 55 bulk oxide glasses at room temperature, it gave a median 0.8 of the measured value, and 0.65 to 1.1 for eight in ten. About a quarter of those were measured as diffusivities, which we multiplied by our own heat capacities. For 19 oxide and nitride films the median was 0.8 too, but that range was 0.5 to 1.6, and it predicted the changes between one laboratory's films no better than assuming none. In–Zn and In–Ga–Zn oxides read 0.45 to 0.75, and no oxide of Hf or Zr could be checked. Other temperatures are nearly unchecked, and the cold values can be much lower still, as Si₃N₄'s was at 100 K.", "at_300_k_w_per_m_k": 1.19, "along_x_y_and_z_at_300_k_w_per_m_k": [1.2, 1.13, 1.23], "by_temperature_w_per_m_k": {"100 K": 0.497, "150 K": 0.762, "200 K": 0.953, "250 K": 1.09, "300 K": 1.19, "400 K": 1.32, "500 K": 1.39, "600 K": 1.44}}, "dielectric_response": {"method": "Perturbation theory in r²SCAN+rVV10 by our DFT code, on a shifted 2×2×2 mesh, with the ions' part from the harmonic modes at Γ. One soft mode can dominate that part in a cell.", "known_error": "These weren't themselves checked against measurements. In 356 oxide cells both constants were a median 2% above those of a method in VASP, whose static constant erred by about 25% against measured oxides. That one was 1.6 to 1.8 times too high for five of nine films with much La or Zr, and only 0.4 to 0.6 of the four highest measured constants, those of Nb₂O₅, SrTa₂O₆, LaLuO₃ and a bismuth borate.", "electronic_dielectric_constant": 3.19, "static_dielectric_constant": 8.04, "mean_born_charges_e": {"Al": 2.73, "B": 1.83, "Mg": 2.09, "N": -2.21, "O": -1.87, "Si": 3.1}}, "notes_on_the_results": {"caution": ["In this cell, as last relaxed in r²SCAN+rVV10 by our DFT code, boron has only two neighbours within 2 Å at 1 of 7 sites. The learned potential's fast quench often leaves such atoms, which a real glass needn't have. In r²SCAN+rVV10, cells with them typically have a harmonic mode at 1,800 to 2,100 cm⁻¹, which cells without them lack."]}, "run_times": ["r²SCAN+rVV10 relaxation, perturbation theory with a field and Allen–Feldman sums in our DFT code (102 atoms): 443 s on 16 vCPUs (AMD EPYC)."]}